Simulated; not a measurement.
{"material": "amorphous Ga₂₆S₇₄", "family": "selector and phase-change alloys", "design": {"base": "S", "second": "Ga", "second_percent": 26, "third": null, "third_percent": 0, "fourth": null, "fourth_percent": 0}, "nominal_atomic_percent": {"Ga": 26.0, "S": 74.0}, "method": "One cell of this glass. A learned potential (a NEP) made a melt of about 100 atoms at 1400 K. The DFT code then cooled it on r²SCAN+rVV10's own forces, from 1200 to 300 K at 14 K/ps under 0.3 GPa, at Γ, with large-core PAW datasets, a cutoff of 300 eV, a smearing of 0.15 eV, steps of 7 fs and a loose convergence of the electrons. It then relaxed the atoms and the volume at 0 K, with its usual datasets. One cell's values scatter about the glass's. The load was chosen to bring six trial glasses near their measured densities when a learned potential cooled them. So fast a quench leaves more disorder than a real glass has, and the composition may really crystallise or unmix. The DFT code calculated the cells in r²SCAN+rVV10 at Γ, without spin. A cell counts as relaxed if no force is over 0.15 eV/Å. A learned potential proposes how the ions follow a strain or a field, and directions in which it slides are pinned. That can leave one cell's modulus a fifth too high. The moduli are Voigt's averages, an upper bound. Neighbours are counted within 0.4 Å of the sum of their covalent radii but not across four-membered rings, and their means are over the atoms. The mean bond length averages each kind of bond's median. The formation energy is from the elements' crystals, in the same build and at the same cutoff but on their own k-meshes, with no correction. The electrons' responses are plain r²SCAN's. ε∞ and the Born charges are by perturbation theory, on a shifted 2×2×2 mesh. The spectrum is the DFT code's, of independent electrons on a 2×2×2 mesh, with the empty bands raised by HSE06's shift. Tauc's line is fitted where α is 100,000 to 400,000 per cm. The index is at 1550 nm, from that spectrum alone. The index leaves out the defects' absorption, below the Tauc gap or under 0.25 eV in r²SCAN. From that cut up to the foot of the range of Tauc's fit, or to 0.2 eV above the cut if that is higher, ε₂ is capped by a curve of Tauc's form, (1 − cut/E)², which is scaled to meet the spectrum there, so that ε₂ falls to zero with no step. That shape is a choice. The cut, and the share of ε₂ that the cap keeps, are the whole glass's. A nearly gapless cell's index can be a fifth from the others'.", "check_against_measurements": "None of these values has been checked against measurements.", "atoms_in_the_cell": {"Ga": 26, "S": 74}, "density_g_per_cm3": 2.751, "youngs_modulus_gpa": null, "mean_coordination": 2.78, "mean_bond_length_angstrom": 2.252, "formation_energy_ev_per_atom": -0.401, "static_dielectric_constant": 7.104, "refractive_index": 2.121, "tauc_gap_ev": 2.591, "bulk_modulus_gpa": null, "shear_modulus_gpa": null, "electronic_dielectric_constant": 4.774, "hse06_gap_between_levels_at_gamma_ev": 2.633, "failures": [], "structure_relaxed_by_dft": {"cubic_cell_side_angstrom": 13.619, "positions_angstrom": {"Ga": [[2.37, 10.341, 10.506], [5.397, 11.394, 3.611], [4.012, 1.892, 0.367], [2.546, 1.891, 4.306], [7.297, 2.05, 0.752], [2.784, 3.527, 9.862], [8.931, 4.712, 2.806], [1.88, 1.248, 7.846], [10.036, 6.222, 7.949], [10.781, 11.834, 5.628], [2.277, 11.68, 3.8], [0.132, 11.817, 8.296], [4.473, 6.889, 10.712], [13.138, 13.556, 5.422], [3.291, 8.675, 5.043], [8.792, 10.915, 3.007], [13.605, 1.221, 10.881], [2.651, 7.014, 7.953], [11.297, 3.283, 8.963], [5.459, 3.601, 2.561], [9.65, 9.329, 7.017], [6.346, 7.821, 3.156], [13.063, 11.114, 11.147], [4.569, 3.554, 7.16], [6.703, 6.01, 5.699], [3.033, 10.135, 1.071]], "S": [[0.961, 10.722, 0.383], [2.532, 5.525, 11.063], [10.157, 10.559, 1.268], [4.933, 6.802, 1.747], [9.347, 2.162, 13.109], [8.264, 2.841, 8.403], [11.616, 13.369, 13.282], [2.725, 4.909, 6.758], [11.495, 9.85, 12.095], [6.577, 13.558, 0.451], [2.223, 1.277, 10.175], [12.291, 6.382, 0.92], [7.862, 12.12, 7.975], [10.215, 3.339, 5.551], [9.995, 9.89, 4.743], [9.797, 8.53, 1.219], [1.426, 3.9, 8.038], [10.352, 0.81, 0.812], [8.228, 13.067, 3.276], [11.404, 7.665, 2.246], [11.309, 4.539, 6.895], [2.12, 2.728, 13.122], [12.251, 7.984, 11.661], [0.302, 3.248, 2.259], [4.469, 9.546, 13.084], [6.284, 6.627, 12.015], [13.369, 1.274, 7.166], [1.205, 3.673, 4.071], [9.898, 11.533, 7.83], [6.684, 12.885, 4.644], [2.386, 8.608, 2.806], [6.258, 3.862, 5.757], [9.848, 1.582, 8.834], [8.883, 5.298, 0.607], [3.786, 12.038, 2.081], [10.884, 3.974, 3.717], [0.389, 9.835, 9.436], [12.97, 3.32, 10.389], [11.286, 8.028, 7.752], [5.463, 7.938, 5.28], [10.291, 4.038, 13.47], [1.616, 8.241, 6.403], [7.754, 6.677, 7.704], [3.104, 8.602, 11.825], [9.972, 5.083, 10.007], [7.596, 12.441, 9.981], [1.337, 6.69, 9.833], [8.132, 4.085, 10.029], [4.695, 7.545, 8.627], [0.865, 9.939, 3.378], [5.663, 3.556, 0.21], [1.19, 0.044, 3.847], [4.938, 3.367, 9.333], [12.519, 12.98, 9.881], [3.633, 1.531, 6.341], [7.618, 8.751, 7.717], [8.151, 6.577, 3.977], [7.659, 7.792, 10.987], [13.36, 0.876, 13.145], [13.475, 7.408, 13.205], [6.506, 10.956, 10.883], [1.462, 11.72, 12.22], [7.604, 2.792, 2.95], [3.875, 10.912, 5.292], [7.799, 9.627, 11.864], [1.368, 4.181, 0.775], [3.639, 11.658, 9.173], [13.01, 11.319, 6.217], [4.22, 1.659, 2.724], [11.115, 0.053, 4.488], [4.307, 5.407, 3.149], [6.746, 9.945, 2.417], [2.276, 12.394, 7.779], [4.94, 0.235, 12.8]]}}, "notes_on_the_results": {"why_null": "Values of youngs_modulus_gpa, bulk_modulus_gpa and shear_modulus_gpa that aren't known to be sound are left out."}, "run_times": ["melt and quench on a learned NEP in LAMMPS, and an anneal on PET-MAD-S 1.6, of which only 4 hot melts are used here, 6 runs (100 atoms): 1,273 to 1,615 s each on 4 vCPUs (AMD EPYC).", "r²SCAN+rVV10 dynamics in the DFT code, for one of a quench's four stages, 16 runs (100 atoms): 248 to 459 s each on one H100.", "r²SCAN+rVV10 relaxation, 4 runs (100 atoms): 29 to 40 s each on 8 vCPUs (AMD EPYC).", "r²SCAN optical spectrum and HSE06 levels in the DFT code, 4 runs (100 atoms): 99 to 242 s each on 16 vCPUs (Intel Xeon).", "r²SCAN+rVV10 elastic constants in the DFT code, with the ions' moves proposed by the learned potential PET-MAD-S 1.6, 4 runs (100 atoms): 215 to 402 s each on 16 vCPUs (AMD EPYC, Intel Xeon).", "r²SCAN response to a field in the DFT code, 3 runs (100 atoms): 13 to 22 s each on one H100.", "r²SCAN+rVV10 force constants in the DFT code, along moves proposed by the learned potential PET-MAD-S 1.6, 3 runs (100 atoms): 173 to 277 s each on 16 vCPUs (AMD EPYC, Intel Xeon)."]}